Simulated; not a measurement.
{"formula": "PuOCl2", "space_group": "Immm", "property": "electric field gradients and quadrupole couplings", "method": {"name": "r²SCAN+rVV10", "program": "dft", "known_error": "In our tests on 74 crystals, none a known magnet or with a U, 83 quadrupole couplings lay typically 10% from the measured ones, but small ones can be far off, and in four salts with nearly degenerate d orbitals Fe's Mössbauer splittings were mostly 1.6 to 3 times too large."}, "notes": ["The gradients are for atoms at rest. Vzz is the tensor's principal value of largest size. A coupling is the size of eQVzz/h, for the isotope's tabulated quadrupole moment Q (Stone, IAEA, INDC(NDS)-0833, 2021).", "Spin–orbit coupling is left out, which can move the gradients at and beside Pu. In our tests it moved some heavy elements' by next to nothing, and Bi's in Bi₂Se₃ by over half.", "The gradients are those of the magnetic state, whose order, uneven filling of the orbitals or slight distortion can give a site a gradient or an asymmetry that the structure's symmetry forbids. Where it makes a site's atoms differ, the largest is given. An NQR line leaves out the hyperfine field of that order, which would split it.", "The remaining notes are on the crystal's structure and ground state.", "A partly filled 5f shell has several states in r²SCAN, and a calculation can end in one that is up to 0.1 eV per atom above the lowest, with another gap and another ranking of the magnetic orders.", "r²SCAN puts the filled 5f levels of plutonium too high and the empty ones too low, so the real gap may be much wider than r²SCAN's, as it was by 1.5 to 2 eV in our tests of three dioxides.", "r²SCAN+rVV10 can choose the wrong magnetic order, or give one to a crystal that really has none."], "caution": "Some of these results are doubtful; see the notes after them.", "structure": {"cell": {"a": 4.107, "b": 4.252, "c": 10.754}, "sites": [["Pu", "2a", 0, 0, 0], ["O", "2b", 0, 0.5, 0.5], ["Cl", "4j", 0.5, 0, 0.3419]], "relaxed_in": "r²SCAN+rVV10", "starting_structure": "a calculated one from the Alexandria database"}, "values": {"sites": {"Pu": {"Vzz_1e21_V_per_m2": null}, "O": {"Vzz_1e21_V_per_m2": -3.52, "asymmetry": 0.83, "isotope": "17O", "quadrupole_coupling_size_MHz": 2.18, "highest_NQR_line_MHz": 0.594}, "Cl": {"Vzz_1e21_V_per_m2": -6.85, "asymmetry": 0.35, "Vzz_axis": "along a", "isotope": "35Cl", "quadrupole_coupling_size_MHz": 13.5, "highest_NQR_line_MHz": 6.91}}}, "ground_state": {"method": "r²SCAN+rVV10", "program": "dft", "energy_above_hull_meV_per_atom": 93, "magnetic_order": "ferromagnetic", "kind_of_order_is_decided_in_this_method": false}, "notes_on_the_results": {"notes": ["In 10²¹ V/m², Vzz comes out as −52.5 (asymmetry 0.60) at Pu. That isn't given as a value, since the f shell may be partly filled, and this calculation can't be relied on for which of its orbitals are filled.", "By Löwdin's projections, Cl's p orbital along the axis of Vzz holds 1.86 electrons, and the two across it 1.74 each on average. These counts move charge from anions to cations, so they compare only between sites with like neighbours, and to about 0.03 electron. In our tests an imbalance of under 0.2 electron followed the gradient poorly.", "Where the asymmetry is near 1, Vzz's sign and axis say little.", "The remaining notes are on the crystal's structure and ground state.", "The crystal's relaxation moved far from the starting structure.", "The ground state's moments on plutonium are the spins alone, without the orbital moments that spin–orbit coupling brings. The real moments on plutonium, and their order, may be quite different, or they may vanish.", "The magnetic order is undecided, since the lowest states are too close to rank with confidence.", "The gap depends on the order: in r²SCAN+rVV10 and on the same k-points, another state, with opposed spins and no net moment, has a gap that is 0.08 eV wider."]}, "run_times": {"this_property": ["r²SCAN+rVV10 single point with electric field gradients (4 atoms, 400 k-points, spin-polarised): 68 s on 4 vCPUs (Intel Xeon).", "r²SCAN+rVV10 single point (4 atoms, 400 k-points, spin-polarised): 77 s on 4 vCPUs (Intel Xeon).", "Together these used 9.7 vCPU-minutes."]}}